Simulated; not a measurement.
{"formula": "Na2Ni(CO3)2", "space_group": "R-3", "property": "band gap", "method": {"name": "HSE06, without phonons or spin–orbit coupling", "program": "dft", "known_error": "In our tests on 44 magnetic insulators of 3d metals, HSE06 missed the measured gap, mostly an edge of absorption, by 0.7 eV on average, and was usually too wide."}, "notes": ["Whether the gap is direct is judged in the zone of the magnetic cell, which is twice as large as the crystal's primitive cell and folds its bands.", "Excitations within a partly filled d shell can absorb light far below this gap.", "The remaining notes are on the crystal's structure and ground state.", "r²SCAN+U can choose the wrong magnetic order, or give one to a crystal that really has none."], "values": {"band_gap_eV": 5.15, "gap_type": "indirect, but nearly direct", "least_direct_gap_eV": 5.17, "sizes_of_the_largest_moments_within_atomic_spheres_μB": {"Ni": 1.75}}, "structure": {"cell": {"a": 4.895, "c": 16.17}, "sites": [["Na", "6c", 0, 0, 0.1931], ["Ni", "3a", 0, 0, 0], ["C", "6c", 0, 0, 0.408], ["O", "18f", 0.0458, 0.4381, 0.2566]], "relaxed_in": "r²SCAN+U (U = 2.4 eV on Ni)", "starting_structure": "a calculated one from the Alexandria database"}, "ground_state": {"method": "r²SCAN+U", "program": "dft", "energy_above_hull_meV_per_atom": 6, "band_gap_eV": 3.83, "magnetic_order": "antiferromagnetic"}, "run_times": {"this_property": ["HSE06 single point with band energies (22 atoms, 24 k-points, bands at 4 k-points, spin-polarised): 49 s on 16 vCPUs (Intel Xeon)."]}}